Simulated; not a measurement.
{"subject": "Segregation of Si in place of Mo to the (112)[1-10] symmetric tilt boundary of MoSi2 (C11b)", "series": ["Guests in place of Mo at the (112)[1-10] symmetric tilt boundary of MoSi2 (C11b), in which the guest changes", "Si in place of Mo at the grain boundaries of MoSi2 (C11b), in which the boundary changes"], "method": "Plane-wave PAW r²SCAN, at a cutoff of 450 eV, with no spin–orbit coupling, zero-point energy or entropy. The periodic cell has 168 sites and one guest for every 0.82 nm² of the boundary, 9.1 Å from its images. Its size is fixed, and its second boundary, whose atoms are held, is 14.1 Å away. The learned potential PET-MAD proposed forms at the boundary from 24 starts. r²SCAN relaxed 4 of those forms, mostly the likeliest to be lowest. The perfect crystal, in a cell of 81 sites, was searched likewise. A guest beside a vacancy wasn't tried, and a large one may lie lower there. Relaxations ran to 0.015 eV/Å, looser than the program's default, on 5 k-points with a Gaussian smearing of 0.25 eV. Each energy is a single point on 24 k-points, at a smearing of 0.15 eV, with a search for lower electronic states, extrapolated to no smearing. In those the program solves a few k-points and interpolates to the rest, which isn't its default, and the search's trials take a coarser mesh. The other cells' meshes are about as dense. The other methods are such single points on r²SCAN's lowest structures, scaled to their own volume of MoSi2: PBEsol (300 eV, lengths × 0.9978) and RPBE (300 eV, lengths × 1.0101). Neighbours are an element's atoms up to 1.25 times as far as its nearest. A segregation energy is a form's energy less that of the guest's lowest form in the perfect crystal, so a negative one means that the boundary binds it. The perfect crystal's lowest form was also relaxed in r²SCAN in a cell of 432 sites. That changes its lowest energy by -0.42 eV in r²SCAN, -0.34 eV in PBEsol and -0.31 eV in RPBE, and the segregation energies count from there. Whether the guest would dissolve or precipitate isn't tested.", "known_errors": "In our tests on 6 cases in conducting compounds, twice the area moved the lowest segregation energy by 0.03 eV on average (3% of the mean size, and at most 0.05 eV), and the change in the work of separation by 0.02 eV on average (2% of the mean size, and at most 0.03 eV). Harder searches on other potentials found a form over 0.05 eV lower, in the bulk or at the boundary, in 1 of 20 random cases, and on the faces in 1 of 20. The wider cells were of NiAl, RuAl and TiN, the searches were in those, ZrN and TaN, and neither had a silicide or an antisite. In MoSi2 and WSi2 a defect's energy can converge slowly with the cell's size. So a weak binding's sign may differ at a lower coverage. ", "lab_check": "Too few measurements could be compared to pass or fail our segregation energies in conducting compounds. Against the only one, a loosely measured free energy in NiAl, r²SCAN bound the guest too strongly, by 438% of the measured size.", "clean_boundary": {"method": "r²SCAN", "crystal": "C11b", "disorientation_deg": 60.05, "energy_J_m2": 1.623, "excess_volume_A": 0.39, "work_of_separation_J_m2": 3.45, "roomiest_hole_radius_A": 2.3, "roomiest_hole_radius_in_the_bulk_A": 1.73, "repeat_in_coincidence_cells": 1, "found_by": "A search of 1,605 trials on interatomic potentials, ranked by the learned PET-MAD, varied the grains' slide, the boundary's number of atoms and its repeat, at the crystal's composition. r²SCAN relaxed the lowest candidates, and this is the lowest of those that ended soundly, or the simplest that ties with it."}, "in_the_perfect_crystal": [{"form": "in place of Mo", "r²SCAN": {"site_without_the_guest": {"neighbours": "10 Si at a mean 2.60 Å and 4 Mo at a mean 3.20 Å", "Voronoi_volume_A3": 13.3}, "guest_off_that_site_A": 0.4, "guest_to_neighbours_A": {"Si": [2.43, 2.43, 2.64, 2.64, 2.68, 2.68, 2.68, 2.69, 2.97, 2.97], "Mo": [2.92, 2.92, 3.54, 3.54]}, "guest_Voronoi_volume_A3": 13.9, "largest_move_of_the_host_A": 0.17, "guest_Bader_charge_e": 0.02}}], "at_the_boundary": [{"form": "off its site, on the plane, with one Mo site (the roomiest) left empty 1.7 Å away", "such_places_per_nm2": 4.89, "r²SCAN": {"site_without_the_guest": {"neighbours": "10 Si at a mean 2.69 Å and 4 Mo at a mean 3.37 Å", "Voronoi_volume_A3": 15.6}, "guest_off_that_site_A": 1.66, "guest_to_neighbours_A": {"Si": [2.42, 2.42, 2.45, 2.45, 3.02, 3.02], "Mo": [2.42, 2.42]}, "guest_Voronoi_volume_A3": 15.5, "largest_move_of_the_host_A": 0.12, "guest_Bader_charge_e": 0.04, "segregation_energy_eV": -2.39}}, {"form": "off its site, 0.4 Å from the plane, with one Mo site (the tightest) left empty 1.8 Å away", "such_places_per_nm2": 9.78, "r²SCAN": {"site_without_the_guest": {"neighbours": "9 Si at a mean 2.59 Å and 4 Mo at a mean 3.27 Å", "Voronoi_volume_A3": 14.5}, "guest_off_that_site_A": 1.84, "guest_to_neighbours_A": {"Si": [2.36, 2.42, 2.67, 2.72, 2.72, 2.79], "Mo": [2.5, 2.54, 2.54]}, "guest_Voronoi_volume_A3": 14.5, "largest_move_of_the_host_A": 0.12, "guest_Bader_charge_e": 0.04, "segregation_energy_eV": -1.89}}], "lowest_form": {"segregation_energy_eV": {"r²SCAN": -2.39, "PBEsol": -2.18, "RPBE": -2.21}, "agreement": "The methods agree on the sign. In r²SCAN, PBEsol and RPBE the boundary binds the guest. They span 0.21 eV, or 9% of the largest."}, "cohesion": {"method": "The cell is parted at the weakest cut that was found for the clean boundary (others may be as weak) by 13 Å of vacuum, with a dipole correction, and relaxed. The change in the work of separation is the guest's energy on the faces less that in its lowest form at the boundary (Rice and Wang's measure), so a positive one strengthens it and a negative one embrittles it. This is ideal brittle parting, with no plasticity, and it matters only as far as the guest gathers there. r²SCAN relaxed 2 of the potential's forms on the faces.", "lab_check": "Too few measurements could be compared to pass or fail our changes to cohesion in conducting compounds. r²SCAN had the right sign for 0 of 2 guests that mechanical tests find to strengthen NiAl's boundaries, or for 2 of 2 with the guest left where the cut finds it. No other compound was checked.", "with_the_guest_in_its_lowest_form_on_or_just_under_either_face": {"form": "in place of Mo, 0.9 Å beneath the outermost plane of a face that ends in Si, though open to the vacuum", "r²SCAN": {"site_without_the_guest": {"neighbours": "7 Si at a mean 2.55 Å and 2 Mo at a mean 3.15 Å"}, "guest_to_neighbours_A": {"Si": [2.46, 2.46, 2.49, 2.51, 2.68, 2.69, 2.72], "Mo": [3.0, 3.04]}, "largest_move_of_the_host_A": 0.22, "guest_Bader_charge_e": -0.11, "change_in_work_function_eV": -0.05, "segregation_energy_eV": -4.3}, "change_in_work_of_separation_eV_per_guest": {"r²SCAN": -1.91, "PBEsol": -1.87, "RPBE": -1.7}, "at_this_coverage": {"r²SCAN": {"J_m2": -0.37, "percent_of_the_clean_work": -10.8}}, "agreement": "The methods agree on the sign. In r²SCAN, PBEsol and RPBE it lowers the work of separation of the boundary. They span 0.21 eV, or 11% of the largest."}, "with_the_guest_left_where_that_cut_finds_it": "the same form"}, "structure": {"about": "The lowest form at the boundary, relaxed in r²SCAN, in Å, from the guest outwards. The boundary is normal to z.", "cell": [[9.056, 0.0, 0.0], [4.528, 9.035, 0.0], [0.0, 0.0, 28.2]], "atoms": "Si 0.00 0.00 0.00; Si -0.94 1.92 1.13; Si -0.94 1.92 -1.13; Mo -0.89 -0.33 2.23; Mo -0.89 -0.33 -2.23; Si 1.53 -1.34 1.37; Si 1.53 -1.34 -1.37; Si -0.88 -2.66 1.14; Si -0.88 -2.66 -1.14; Si 1.44 0.86 2.75; Si 1.44 0.86 -2.75; Mo -3.13 0.81 0.00; Si -3.14 -1.38 -1.37; Si -3.14 -1.38 1.37; Si 1.41 3.14 1.41; Si 1.41 3.14 -1.41; Mo 1.39 -3.66 0.00; Si -0.85 1.93 3.58; Si -0.85 1.93 -3.58; Si 3.58 1.84 -1.11; Si 3.58 1.84 1.11; Si -3.13 0.84 -2.76; Si -3.13 0.84 2.76; Mo 3.71 -0.34 2.28; Mo 3.71 -0.34 -2.28; Si -0.85 -2.59 -3.57; Si -0.85 -2.59 3.57; Mo 1.40 -1.44 4.11; Mo 1.40 -1.44 -4.11; Si 1.40 -3.70 -2.75; Si 1.40 -3.70 2.75; Mo -3.12 -3.68 0.00; Mo -0.86 4.19 2.22; Mo -0.86 4.19 -2.22; Si -0.85 -0.33 -4.80; Si -0.85 -0.33 4.80; Mo 1.41 3.08 4.14; Mo 1.41 3.08 -4.14; Mo -3.11 -1.45 -4.12; Mo -3.11 -1.45 4.12; Si 3.69 1.94 3.57; Si 3.69 1.94 -3.57; Si -3.12 -3.72 -2.75; Si -3.12 -3.72 2.75; Si 1.42 0.83 5.42; Si 1.42 0.83 -5.42; Mo 3.67 4.19 2.23; Mo 3.67 4.19 -2.23; Si 3.68 -0.32 4.78; Si 3.68 -0.32 -4.78; Si -5.36 -2.64 -1.14; Si -5.36 -2.64 1.14; Si -3.12 0.83 5.43; Si -3.12 0.83 -5.43; Si -0.85 4.20 4.77; Si -0.85 4.20 -4.77; Mo -0.85 1.95 6.11; Mo -0.85 1.95 -6.11; Mo -0.85 -2.57 6.11; Mo -0.85 -2.57 -6.11; Si 1.41 -3.68 -5.42; Si 1.41 -3.68 5.42; Si 5.87 3.14 -1.34; Si 5.87 3.14 1.34; Si -5.39 -2.59 -3.57; Si -5.39 -2.59 3.57; Si 1.41 -1.45 6.72; Si 1.41 -1.45 -6.72; Si -3.12 -3.69 -5.43; Si -3.12 -3.69 5.43; Si 3.68 4.20 4.77; Si 3.68 4.20 -4.77; Mo 3.68 1.95 6.12; Mo 3.68 1.95 -6.12; Si -0.85 -0.30 7.42; Si -0.85 -0.30 -7.42; Si 1.41 3.07 6.73; Si 1.41 3.07 -6.73; Si -3.12 -1.45 -6.72; Si -3.12 -1.45 6.72; Mo 5.94 3.08 4.12; Mo 5.94 3.08 -4.12; Mo 1.41 0.82 8.03; Mo 1.41 0.82 -8.03; Si 3.68 -0.30 7.41; Si 3.68 -0.30 -7.41; Mo -5.38 -2.57 -6.11; Mo -5.38 -2.57 6.11; Si -0.85 4.21 7.41; Si -0.85 4.22 -7.41; Mo -3.12 0.82 8.03; Mo -3.11 0.82 -8.03; Mo 1.41 -3.70 8.03; Mo 1.41 -3.70 -8.03; Si -0.85 1.93 8.70; Si -0.85 1.93 -8.71; Si -0.85 -2.58 8.70; Si -0.85 -2.58 -8.70; Si 3.68 4.21 7.42; Si 3.68 4.21 -7.42; Mo -3.12 -3.70 -8.03; Mo -3.12 -3.70 8.03; Si 5.94 3.07 6.72; Si 5.94 3.07 -6.72; Si 1.41 -1.43 9.37; Si 1.41 -1.43 -9.37; Si 3.68 1.93 8.70; Si 3.68 1.93 -8.70; Si 1.41 3.08 9.37; Si 1.41 3.08 -9.37; Si -3.12 -1.43 9.37; Si -3.12 -1.43 -9.37; Mo -0.85 -0.31 10.02; Mo -0.85 -0.31 -10.02; Si -5.38 -2.58 8.70; Si -5.38 -2.58 -8.70; Si 1.41 0.82 10.55; Si 1.41 0.82 -10.55; Mo 3.68 -0.31 10.02; Mo 3.68 -0.31 -10.02; Mo -0.85 4.20 -10.02; Mo -0.85 4.20 10.02; Si -3.12 0.82 10.55; Si -3.12 0.82 -10.55; Si 1.41 -3.70 10.55; Si 1.41 -3.70 -10.55; Mo 3.68 4.20 10.02; Mo 3.68 4.20 -10.02; Si 5.94 3.08 9.37; Si 5.94 3.08 -9.37; Si -0.85 1.94 11.36; Si -0.85 1.94 -11.36; Si -3.12 -3.70 10.55; Si -3.12 -3.70 -10.55; Si -0.85 -2.58 11.36; Si -0.85 -2.58 -11.36; Mo 1.41 -1.44 11.91; Mo 1.41 -1.44 -11.91; Si 3.68 1.94 11.36; Si 3.68 1.94 -11.36; Mo 1.41 3.08 11.91; Mo 1.41 3.08 -11.91; Mo -3.12 -1.44 11.91; Mo -3.12 -1.44 -11.91; Si -0.85 -0.40 -12.76; Si -0.85 -0.40 12.76; Si -5.38 -2.58 11.36; Si -5.38 -2.58 -11.36; Si 1.41 0.88 -12.97; Si 1.41 0.88 12.97; Si 3.68 -0.40 -12.76; Si 3.68 -0.40 12.76; Si -3.12 0.88 -12.97; Si -3.12 0.88 12.97; Si -0.85 4.12 -12.76; Si -0.85 4.12 12.76; Si 1.41 -3.64 -12.97; Si 1.41 -3.64 12.97; Mo 5.94 3.08 11.91; Mo 5.94 3.08 -11.91; Si -3.12 -3.64 -12.97; Si -3.12 -3.64 12.97; Si 3.68 4.12 -12.76; Si 3.68 4.12 12.76; Mo -0.85 1.90 -14.10; Mo -0.85 -2.62 -14.10; Mo 3.68 1.90 -14.10; Mo -5.38 -2.62 -14.10"}, "run_times": ["relaxations with the learned potential PET-MAD, which propose the guest's sites, 3 runs (81 to 168 atoms): 37 to 266 s each on 16 vCPUs (AMD EPYC, Intel Xeon).", "r²SCAN relaxation, 14 runs (81 to 168 atoms): 62 to 720 s each on 8 vCPUs (AMD EPYC).", "r²SCAN single point, with a search for lower electronic states, in the DFT code, 4 runs (81 atoms): 231 to 327 s each on 8 vCPUs (AMD EPYC).", "PBEsol stresses of the perfect crystal, for its lattice, in the DFT code (3 atoms): 20 s on 16 vCPUs (AMD EPYC).", "PBEsol single point, with a search for lower electronic states, in the DFT code, 4 runs (81 atoms): 78 to 168 s each on 8 vCPUs (AMD EPYC, Intel Xeon).", "RPBE stresses of the perfect crystal, for its lattice, in the DFT code (3 atoms): 19 s on 16 vCPUs (AMD EPYC).", "RPBE single point, with a search for lower electronic states, in the DFT code, 4 runs (81 atoms): 99 to 144 s each on 8 vCPUs (AMD EPYC).", "r²SCAN single point, with a search for lower electronic states, in the DFT code, 4 runs (168 atoms): 37 to 75 s each on one H200.", "PBEsol single point, with a search for lower electronic states, in the DFT code, 3 runs (168 atoms): 18 to 33 s each on one H200.", "RPBE single point, with a search for lower electronic states, in the DFT code, 2 runs (168 atoms): 17 to 24 s each on one H200.", "RPBE single point, with a search for lower electronic states, in the DFT code, 4 runs (168 to 432 atoms): 20 to 34 s each on one H100.", "r²SCAN single point, with a search for lower electronic states, in the DFT code, 3 runs (168 to 432 atoms): 45 to 69 s each on one H100.", "PBEsol single point, with a search for lower electronic states, in the DFT code, 3 runs (168 to 432 atoms): 21 to 35 s each on one H100.", "rev-vdW-DF2 stresses of the perfect crystal, for its lattice, in the DFT code (3 atoms): 36 s on 16 vCPUs (Intel Xeon).", "rev-vdW-DF2 single point, with a search for lower electronic states, in the DFT code, 2 runs (81 atoms): 112 to 207 s each on 8 vCPUs (AMD EPYC, Intel Xeon).", "r²SCAN relaxation (432 atoms): 30 s on one H100.", "rev-vdW-DF2 single point, with a search for lower electronic states, in the DFT code, 2 runs (432 atoms): 21 to 34 s each on one H100."]}